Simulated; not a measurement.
{"material": "P4/nmm LaOCl(001) on Fm-3m Rh(100)", "what": "A dielectric film's permittivity, and the inverse capacitance of its ideal interface, calculated in r²SCAN+rVV10", "check_against_measurements": "The interface capacitance from this method failed its check against measurements, so it is only an ideal, abrupt interface's and shouldn't be taken for a real device's. On six measured capacitors it did worse than guessing, being about 60 m²/F too low for two of amorphous Al₂O₃, for which sapphire stood in, and from 7 too low to 9 too high for the others. The permittivities were far better than guessing, but also missed the bars that were set beforehand: the static one through a few crystals with soft modes, and the electronic one narrowly.", "cell": {"method": "Both lattices are from r²SCAN+rVV10 in VASP, and the electrode is strained to fit the film. This is the pair's smallest fit, whose faces needn't be those that would grow. The learned potential PET-MAD, with D3's dispersion, relaxed 32 placings and chose the endings and how the two lie. r²SCAN+rVV10 in our DFT code then relaxed the stack to 0.01 eV/Å, within any symmetry that it nearly had, and with the electrode's last 3 Å held where that potential left it. The DFT runs have no spin. It wasn't searched for unstable modes, and nothing tests whether the two would react.", "film": {"bulk_lattice_lengths_A": [4.099, 4.099, 6.889], "atoms": 60, "thickness_between_outer_atoms_A": 32.7, "plane_at_the_interface_before_relaxing": "2 Cl"}, "electrode": {"bulk_lattice_lengths_A": [3.795, 3.795, 3.795], "atoms": 30, "thickness_between_outer_atoms_A": 9.7, "plane_at_the_interface_before_relaxing": "5 Rh", "strain_in_the_plane": "−3.4% and −3.4%"}, "shortest_distance_across": "2.53 Å, from the electrode's Rh to the film's Cl"}, "definitions": "The permittivity is along the film's normal. For a film of thickness t, 1/C per area is t/(ε ε₀) plus this one interface's inverse capacitance, and a capacitor's other interface adds its own. t counts from where the film would begin if all its atoms had the density of its middle, and each Å by which that plane is moved into the film adds 11.29/ε m²/F. A negative value only means that the film acts thinner than t. The added oxide thickness is the same quantity in Å of SiO₂. The electrode's imperfect screening is included. A small part of that, the Fermi level's rise within its bands, was worked out from its levels outside the program. Here t counts from 1.13 Å above the electrode's highest atom. Our DFT code's own output counts t from the input's dielectric_boundary, midway between the two sides, and lacks that small part, so it prints another value.", "with_relaxed_ions": {"method": "r²SCAN+rVV10, on 5×5 k-points with 0.15 eV of Gaussian smearing. A charged sheet over the film draws in 3×10¹² electrons per cm², and the values come from a straight line through the potential's change in the film. The ions relax in its field, at 0 K, with the film free along its normal and in shear but clamped in its plane. Constant forces cancel those that the first relaxation left.", "program": "Our DFT code (PAW, 500 eV)", "known_error": "The permittivity was a median of 4% from measurements at room temperature, on 39 crystals, but four of the five measured above 30 came out 18 to 110% too high. The inverse capacitance failed its check, and in trials on about 40 stacks a thicker film, a tighter relaxation or an electrode's finer k-mesh moved it by up to 0.8 m²/F, but for one that then fell into another structure.", "errors_from_the_lines_bend_and_any_leak_alone": {"permittivity": 0.02, "inverse_capacitance_m2_per_F": 0.04}, "static_permittivity": 10.5, "inverse_interface_capacitance_m2_per_F": -0.8, "added_oxide_thickness_A": -0.3}, "with_frozen_ions": {"method": "r²SCAN+rVV10, on 5×5 k-points with 0.15 eV of Gaussian smearing. A charged sheet over the film draws in 3×10¹² electrons per cm², and the values come from a straight line through the potential's change in the film. The ions are frozen.", "program": "Our DFT code (PAW, 500 eV)", "known_error": "The permittivity was 5% too high on average, against 36 measured crystals. This inverse capacitance wasn't compared with measurements. A k-mesh twice as fine moved it by up to 0.3 m²/F on ten electrodes. VASP repeated it within 0.5 on five of the six stacks that had a value in both codes.", "errors_from_the_lines_bend_and_any_leak_alone": {"permittivity": 0.002, "inverse_capacitance_m2_per_F": 0.03}, "electronic_permittivity": 3.94, "inverse_interface_capacitance_m2_per_F": -2.0, "added_oxide_thickness_A": -0.7}, "bulk_crystal": {"method": "The dielectric response of the film's bulk crystal in r²SCAN+rVV10, along the film's normal, at 0 K and in a fixed cell", "program": "our DFT code", "known_error": "Against measurements, the electronic value was 5% too high on average (41 crystals). The static one was a median of 5% off (43), but up to 60% too high where a mode is soft, and over three times too high in rutile.", "pressure_at_this_lattice_GPa": 0.2, "static_permittivity": 10.5, "electronic_permittivity": 3.95}, "structure": {"about": "As relaxed above. The first 60 atoms are the film's.", "cell_in_the_plane_A": [[4.099, 4.099], [-4.099, 4.099]], "symbols": "Cl La O O La Cl Cl La O O La Cl Cl La O O La Cl Cl La O O La Cl Cl La O O La Cl Cl La O O La Cl Cl La O O La Cl Cl La O O La Cl Cl La O O La Cl Cl La O O La Cl Rh Rh Rh Rh Rh Rh Rh Rh Rh Rh Rh Rh Rh Rh Rh Rh Rh Rh Rh Rh Rh Rh Rh Rh Rh Rh Rh Rh Rh Rh", "positions_A": "-2.05 4.10 50.51; 0.00 2.05 49.11; -4.10 4.10 47.90; -2.05 6.15 47.90; -2.05 4.10 46.69; 0.00 2.05 45.35; -2.05 4.10 43.54; 0.00 2.05 42.21; 0.00 0.00 40.99; 2.05 2.05 40.99; -2.05 4.10 39.78; 0.00 2.05 38.45; -2.05 4.10 36.63; 0.00 2.05 35.30; 0.00 0.00 34.09; 2.05 2.05 34.09; -2.05 4.10 32.87; 0.00 2.05 31.54; -2.05 4.10 29.73; 0.00 2.05 28.39; 0.00 0.00 27.18; 2.05 2.05 27.18; -2.05 4.10 25.96; 0.00 2.05 24.63; -2.05 4.10 22.82; 0.00 2.05 21.49; -4.10 4.09 20.27; -2.06 6.15 20.27; -2.05 4.10 19.05; 0.00 2.05 17.83; 2.05 4.10 50.51; 0.00 6.15 49.11; 0.00 4.10 47.90; -2.05 2.05 47.90; 2.05 4.10 46.69; 0.00 6.15 45.35; 2.05 4.10 43.54; 0.00 6.15 42.21; 0.00 4.10 40.99; -2.05 2.05 40.99; 2.05 4.10 39.78; 0.00 6.15 38.45; 2.05 4.10 36.63; 0.00 6.15 35.30; 0.00 4.10 34.09; -2.05 2.05 34.09; 2.05 4.10 32.87; 0.00 6.15 31.54; 2.05 4.10 29.73; 0.00 6.15 28.39; 0.00 4.10 27.18; -2.05 2.05 27.18; 2.05 4.10 25.96; 0.00 6.15 24.63; 2.05 4.10 22.82; 0.00 6.15 21.49; 0.00 4.11 20.27; -2.04 2.05 20.27; 2.05 4.10 19.04; 0.00 6.15 17.83; 1.23 5.74 6.00; 0.41 7.38 7.90; 1.23 5.74 9.85; 0.41 7.38 11.81; 1.24 5.75 13.76; 0.40 7.42 15.68; -0.41 0.82 6.00; -1.23 2.46 7.90; -0.41 0.82 9.85; -1.23 2.46 11.81; -0.40 0.81 13.76; -1.27 2.45 15.68; 0.41 3.28 6.00; -0.41 4.92 7.90; 0.41 3.28 9.85; -0.42 4.92 11.81; 0.40 3.29 13.76; -0.40 4.88 15.68; -1.23 6.56 6.00; 2.05 4.10 7.90; -1.23 6.56 9.85; 2.05 4.10 11.83; -1.24 6.55 13.76; 2.05 4.10 15.62; -2.05 4.10 6.00; 1.23 1.64 7.90; -2.05 4.10 9.83; 1.23 1.63 11.81; -2.05 4.10 13.78; 1.27 1.65 15.68"}, "run_times": ["structure search with the learned potential PET-MAD and D3 (90 atoms): 110 s on 16 vCPUs (AMD EPYC).", "r²SCAN+rVV10 relaxation of the stack in our DFT code (90 atoms): 306 s on 16 vCPUs (AMD EPYC).", "r²SCAN+rVV10 gating of the stack with frozen ions in our DFT code (90 atoms): 413 s on 16 vCPUs (AMD EPYC).", "r²SCAN+rVV10 gating of the stack with relaxed ions in our DFT code (90 atoms): 1,780 s on 16 vCPUs (AMD EPYC).", "r²SCAN+rVV10 dielectric response of the bulk crystal in our DFT code (6 atoms): 34 s on 16 vCPUs (AMD EPYC)."]}